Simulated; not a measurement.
{"formula": "SiS2", "space_group": "I-42d", "property": "refractive index and optical absorption", "method": {"name": "r²SCAN by independent particles, moved to HSE06's gap, without excitons, local fields, phonons or spin–orbit coupling", "program": "dft", "known_error": "In our tests on 54 crystals with direct gaps over 1.2 eV, it missed the refractive index measured below the gap by 3% on average, while Abbe numbers were about a quarter too high, and absorption near the edge was often only half the measured."}, "notes": ["The remaining notes are on the crystal's structure and ground state.", "The measured crystal that matches it was made under high pressure, and may be only metastable at normal pressure.", "A real form can lie above another if it is made at high pressure or temperature. DFT can also misrank two forms, as r²SCAN puts rutile above anatase, and hcp Co above bcc.", "The gap in r²SCAN is typically 20 to 30% too narrow, by our tests."], "caution": "The crystal's structure or ground state is in some doubt; see the notes after the results.", "values": {"refractive_index_at_long_wavelengths": 2.25, "electronic_permittivity": 5.06, "refractive_index_at_589_nm": 2.33, "refractive_index_at_589_nm_by_polarisation": {"across c": 2.35, "along c": 2.29}, "birefringence_at_long_wavelengths": 0.057, "birefringence_at_589_nm": 0.058, "abbe_number": 22, "onset_of_direct_absorption_at_1_per_μm_eV": 4.49, "onset_above_band_gap_eV": 0.29, "onset_of_direct_absorption_at_10_per_μm_eV": 4.92, "direct_absorption_at_589_nm_per_μm": 0, "efficiency_of_an_ideal_solar_cell_0.5_μm_thick_by_direct_absorption_percent": 0.0}, "structure": {"cell": {"a": 5.553, "c": 8.698}, "sites": [["Si", "4a", 0, 0, 0], ["S", "8d", 0.2177, 0.25, 0.125]], "relaxed_in": "r²SCAN", "starting_structure": "a measured one from the Crystallography Open Database"}, "ground_state": {"method": "r²SCAN", "program": "dft", "energy_above_hull_meV_per_atom": 22, "magnetic_order": "none"}, "notes_on_the_results": {"notes": ["Every transition is moved up by 0.63 eV, which makes the least direct gap 4.33 eV, as in HSE06. The band gap in HSE06 is 4.20 eV, and without phonons nothing is absorbed between the two.", "The transition across r²SCAN's least direct gap, at Γ, is forbidden or nearly so: its Kane energy 2|p|²/m is under 0.01 eV. The first transition at that point whose mean Kane energy is 1 eV or more lies 1.24 eV higher.", "Some polarisation reaches 1 per μm at 4.39 eV, and at 4.67 eV all of them do, a spread of 0.29 eV. By axis, it is first reached at 4.67 eV across c and 4.39 eV along c.", "Up to 11 eV, the mean ε₂, smoothed, has peaks of 9.3 at 6.0 eV, 11 at 6.8 eV and 6.7 at 9.6 eV.", "The onsets share the error of HSE06's gap. In our tests on crystals other than halides to which it gave 4 to 6 eV, HSE06 missed 14 measured band gaps by 0.4 eV on average, nearly always too narrow, and 28 edges of absorption by as much, either way.", "The remaining notes are on the crystal's structure and ground state.", "The crystal lies 22 meV per atom above another structure of this formula, one built by analogy with a form of GeS₂, in space group P2_1/c, whose strongest bonds, judged by their lengths, form layers."]}, "run_times": {"this_property": ["HSE06 single point with band energies (6 atoms, 75 k-points, bands at 2 k-points): 13 s on 16 vCPUs (AMD EPYC).", "r²SCAN single point with independent-particle optics, 2 runs (6 atoms, 5×5×5 k-mesh): 5 s (1 k-point for the optics, 14 empty bands) and 30 s (26 empty bands) on 4 vCPUs (Intel Xeon).", "Together these used 5.8 vCPU-minutes."]}}